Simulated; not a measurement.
{"formula": "Ca3Ta2O8", "space_group": "Cmce", "property": "band gap under pressure", "method": {"name": "r²SCAN, from cells of slightly less and more volume with the shape and atoms relaxed, at 0 K", "program": "dft", "known_error": "In our tests of r²SCAN on nine mostly stiff crystals without moments, the gap's dE/d ln V was on average 1.0 eV from the measured one and its dE/dP 7 meV per GPa, though a soft crystal's error per GPa can be many times that."}, "notes": ["The slopes leave out spin–orbit coupling, which can change them.", "The remaining notes are on the crystal's structure and ground state.", "In a wide-gap oxide of Ti, V, Nb, Ta, Mo or W, the gap in r²SCAN is typically 0 to 15% below the measured edge of absorption, by our tests."], "caution": "The crystal's structure or ground state is in some doubt; see the notes after the results.", "structure": {"cell": {"a": 6.791, "b": 12.611, "c": 9.216}, "sites": [["Ca", "4a", 0, 0, 0], ["Ca", "8e", 0.25, 0.142, 0.25], ["Ta", "8f", 0, 0.1148, 0.6179], ["O", "8f", 0, 0.0024, 0.252], ["O", "8f", 0, 0.2406, 0.7211], ["O", "16g", 0.2209, 0.114, 0.5015]], "relaxed_in": "r²SCAN", "starting_structure": "a calculated one from the Alexandria database"}, "values": {"gap_slope_with_pressure_meV_per_GPa": 39.3, "gap_slope_with_log_volume_eV": -3.39, "least_direct_gap_slope_with_log_volume_eV": -3.39, "hydrostatic_bulk_modulus_GPa": 86.4}, "ground_state": {"method": "r²SCAN", "program": "dft", "energy_above_hull_meV_per_atom": 95, "band_gap_eV": 5.18, "band_gap_with_spin_orbit_eV": 5.18, "magnetic_order": "none"}, "notes_on_the_results": {"notes": ["With 2% less and more volume (steps of 0.02 in ln V), and the shape and atoms relaxed, the pressure changes by +1.78 and −1.68 GPa, which is a bulk modulus of 86.4 GPa. Each 1% of volume changes a by 0.34%, b by 0.29% and c by 0.37%.", "The r²SCAN gap changes by +67 meV when squeezed and by −68 meV when stretched, so dE/d ln V is −3.39 eV and dE/dP is 39.3 meV per GPa.", "The gap stays direct, so the least direct gap has nearly the same slope.", "The remaining notes are on the crystal's structure and ground state.", "Another structure of this formula, one from the Materials Project in space group I4_1/a, lies 70 meV per atom below the crystal."]}, "run_times": {"this_property": ["r²SCAN relaxation in a fixed cell, 6 runs (26 atoms, 96 k-points): from 13 s (5 steps) to 26 s (4 steps) on 16 vCPUs, summing to 2.0 min.", "r²SCAN single point with band energies, 3 runs (26 atoms, 24 k-points, bands at 39 k-points): 9 to 11 s each on 16 vCPUs (Intel Xeon), summing to 30 s.", "Together these used 41 vCPU-minutes."]}}